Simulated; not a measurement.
{"formula": "YNb2Pd9", "space_group": "I4/mmm", "property": "electric field gradients and quadrupole couplings", "method": {"name": "r²SCAN", "program": "our DFT code", "known_error": "In our tests on 74 crystals, 83 quadrupole couplings of various elements lay typically 10% from the measured ones, and within 25% four times in five, though small ones can be far off."}, "notes": ["The gradients are for atoms at rest. Vzz is the tensor's principal value of largest size. A coupling is the size of eQVzz/h, for the isotope's tabulated quadrupole moment Q (Stone, IAEA, INDC(NDS)-0833, 2021). A site's number counts its element's sites in the structure's order."], "caution": "Some of these results are doubtful; see the notes after them.", "structure": {"cell": {"a": 3.97, "c": 24.346}, "sites": [["Y", "2a", 0, 0, 0], ["Nb", "4e", 0, 0, 0.3322], ["Pd", "2b", 0, 0, 0.5], ["Pd", "4d", 0, 0.5, 0.25], ["Pd", "4e", 0, 0, 0.1701], ["Pd", "8g", 0, 0.5, 0.0912]], "relaxed_in": "r²SCAN", "starting_structure": "a calculated one, made by putting other elements into a structure from the Materials Project or the Crystallography Open Database and relaxing it with the learned potential PET-OMat"}, "values": {"sites": {"Y": {"Vzz_1e21_V_per_m2": -3.78, "asymmetry": 0.0}, "Nb": {"Vzz_1e21_V_per_m2": -4.33, "asymmetry": 0.0, "Vzz_axis": "along c", "isotope": "93Nb", "quadrupole_coupling_size_MHz": 33.5, "highest_NQR_line_MHz": 5.58}, "Pd1": {"Vzz_1e21_V_per_m2": -19.8, "asymmetry": 0.0, "isotope": "105Pd", "quadrupole_coupling_size_MHz": 316, "highest_NQR_line_MHz": 94.8}, "Pd2": {"Vzz_1e21_V_per_m2": 2.47, "asymmetry": 0.0, "isotope": "105Pd", "quadrupole_coupling_size_MHz": 39.4, "highest_NQR_line_MHz": 11.8}, "Pd3": {"Vzz_1e21_V_per_m2": -14.1, "asymmetry": 0.0, "isotope": "105Pd", "quadrupole_coupling_size_MHz": 224, "highest_NQR_line_MHz": 67.3}, "Pd4": {"Vzz_1e21_V_per_m2": 6.19, "asymmetry": 0.33, "isotope": "105Pd", "quadrupole_coupling_size_MHz": 98.7, "highest_NQR_line_MHz": 29.0}}}, "ground_state": {"method": "r²SCAN", "program": "our DFT code", "energy_above_hull_meV_per_atom": 29, "magnetic_order": "none"}, "notes_on_the_results": {"notes": ["By Löwdin's projections, Nb's d orbitals hold 4.03 electrons, and dxy + dx²−y² − (dxz + dyz)/2 − dz² is −0.16, with z along the axis of Vzz. These counts move charge from anions to cations, so they compare only between sites with like neighbours, and to about 0.03 electron. A positive imbalance makes Vzz more positive, but uneven p orbitals, which aren't counted, often outweigh it.", "The gradient at Pd1, Pd2, Pd3 and Pd4 is what is left of large parts that cancel. In our repeats of gradients over 0.3 × 10²¹ V/m² that passed our other checks, our DFT code's and VASP's sizes differed by over a quarter at 3 of 36 sites of Pd and 12 of 55 of Pt.", "At Y, Pd1, Pd2, Pd3 and Pd4, a coarser mesh of k-points may change the gradient by up to a quarter, or by 0.04 × 10²¹ V/m² where it is small."]}, "run_times": {"this_property": ["Our DFT code, r²SCAN single point with electric field gradients (12 atoms, 1,024 k-points): 26 s on 16 vCPUs (Intel Xeon).", "Our DFT code, r²SCAN single point with electric field gradients (12 atoms, 484 k-points): 39 s on 4 vCPUs (Intel Xeon).", "Our DFT code, r²SCAN single point (12 atoms, 484 k-points): 62 s on 4 vCPUs (Intel Xeon).", "Together these used 14 vCPU-minutes."]}}